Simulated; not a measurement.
{"formula": "BaSn3", "space_group": "R-3m", "property": "optical response and colour of a metal", "method": {"name": "r²SCAN", "program": "dft", "known_error": "In our tests on 21 metals, its reflectance near 633 nm missed the measured one by 4 percentage points in the median, but by 19 to 28 in copper, TiN and AuAl₂, and in an earlier test by 38 in VN."}, "notes": ["The spectrum is that of independent particles, without local fields or spin–orbit coupling. The free electrons' damping isn't calculated, but taken as 0.1 eV. The transitions between bands are smeared by 0.1 eV, and their lifetimes, which would smooth peaks and dips, are left out.", "A reflectance is a flat surface's at normal incidence, and the colour is that of its mirror reflection in daylight. They and ε are means over polarisations. The film is free-standing and has that mean ε, and the sunlight is AM1.5G. The sphere is far smaller than the wavelength, and a value for a range is a mean over photon energy.", "The lowest plasmon is taken as the first energy at which ε₁ rises through zero with an ε₂ under 2, or under 5 if that zero is sharp. The strongest peak of energy loss can lie far higher. Over 8 eV ε₁ often grazes zero, so the plasmon can be many eV wide, and another zero could have counted. Its energy hasn't been tested against measurement.", "The remaining notes are on the crystal's structure and ground state.", "r²SCAN puts grey tin, the reference for Sn, about 0.1 eV per atom too far below white tin, the metal (against the real difference in Mehl et al., arXiv:2010.07168). So a metal's formation energy can be about 0.1 eV too high for each Sn atom, as our fit to measured intermetallics also finds, with a wide scatter. That changes its energy above the hull only where elemental Sn is a competing phase."], "values": {"unscreened_plasma_energy_of_free_electrons_eV": 3.21, "least_unscreened_plasma_energy_over_polarisations_eV": 2.68, "polarisation_of_plasmon_and_onset": "along c", "lowest_plasmon_eV": 11.61, "interband_onset_eV": null, "reflectance_percent": {"450 nm": 63, "550 nm": 61, "633 nm": 60, "650 nm": 60}, "permittivity_at_633_nm": {"ε1": -5.4, "ε2": 21}, "interband_ε2": {"0.5 eV": 71, "0.75 eV": 61, "1 eV": 44, "1.25 eV": 34, "1.5 eV": 28, "2 eV": 21, "3 eV": 12, "5 eV": 5.6}, "plasmonic_quality_−ε1/ε2_at_633_nm": 0.25, "colour_CIELAB": {"L*": 83, "a*": -1, "b*": -1, "C*": 2}, "sunlight_absorbed_by_an_opaque_piece_percent": 36, "daylight_through_a_10_nm_film_percent": 21, "width_of_hyperbolic_range_eV": 0.0, "absorption_of_a_small_sphere_in_water_um2_per_um3": {"400 to 700 nm": 13, "700 to 1350 nm": 4.5}, "mean_interband_ε2_from_800_to_2500_nm": 46}, "structure": {"cell": {"a": 7.323, "c": 33.354}, "sites": [["Ba", "6c", 0, 0, 0.1319], ["Ba", "6c", 0, 0, 0.2882], ["Sn", "18h", 0.135, 0.865, 0.4582], ["Sn", "18h", 0.145, 0.855, 0.0392]], "relaxed_in": "r²SCAN", "starting_structure": "a guess, made by putting other elements into another crystal's structure, and relaxing or resizing it with learned potentials"}, "ground_state": {"method": "r²SCAN", "program": "dft", "energy_above_hull_meV_per_atom": 68, "magnetic_order": "none"}, "notes_on_the_results": {"notes": ["The free electrons' plasma energy is 3.21 eV (2.7 across c and 4.1 along c). The plasmon is given for light polarised along c, where the crystal conducts best. With the transitions between bands, the lowest plasmon lies at 11.61 eV, where that polarisation's ε₁ rises through zero and ε₂, with the free electrons' part, is 0.32.", "For light polarised along c, the ε₂ of the transitions between bands is already over 1 at 0.3 eV, the lowest energy that is looked at, so no onset is given. A clear window, in which it stays under 1 just above the plasmon, is looked for only where the plasmon lies under 5 eV.", "At 633 nm, by axis, ε is 2.5 + 21i across c and −21 + 22i along c. Depending on the polarisation, it reflects 52% across c and 76% along c, a contrast of 23 points by the unrounded values.", "The absorption of a small sphere of it in water has no strong, clear peak between 0.5 and 5 eV, but rises to 96 μm² per μm³ by 5 eV. The sphere's plasmon needs ε₁ near −3.5 and a small ε₂.", "From 1.67 eV to 2.31 eV, ε₁ is negative for one polarisation and positive for another, and that is the widest of several such stretches. But to count as hyperbolic it has to be larger in size than ε₂ in both, and no such range is 0.05 eV wide. Within that stretch it comes nearest at 2.00 eV, where ε is 2.6 + 21i across c and −21 + 21i along c.", "The remaining notes are on the crystal's structure and ground state.", "Another structure of this formula, a measured one (COD 1508415) in space group P6_3/mmc, lies 41 meV per atom below the crystal."]}, "run_times": {"this_property": ["r²SCAN single point with independent-particle optics (16 atoms, 196 k-points, 264 bands, k·p interpolation between the k-points): 2.0 min on 16 vCPUs (Intel Xeon)."]}}